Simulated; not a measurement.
{"formula": "YSc5Ni2", "space_group": "Cmcm", "property": "orbital make-up of the electronic states", "method": {"name": "r²SCAN, with Löwdin's projections of the states", "program": "our DFT code", "known_error": "In our tests on 61 crystals, our DFT code and VASP agreed within 0.05 eV on a centre and 1 point on a share nine times in ten, but another choice of orbitals often changes a share by 10 to 60% of itself, and typically moves a centre by 0.1 eV, or by 0.3 for an early metal's d and 0.7 for a metal's p."}, "notes": ["Our DFT code projects the states on free atoms' orbitals, made orthogonal by Löwdin's method, and our own script averages over energy, so counts and shares are approximate.", "A shell's centre is the mean energy of the middle 80% of its filled states, over all its element's atoms, and its marks are the means around their 10% and 90% points. Its count includes its share of the bonds, so a formally empty shell has one too.", "Energies are from the Fermi level, and states are counted down to −12 eV, or −17 for Y 4d and Sc 3d. A shell may have gaps between its marks, so its centre is a mean and needn't be a level. Weight in a distant band can pull a mark far out, and the centre too.", "Densities of states are of both spins, and are converged to about 5%, except beside narrow peaks and in dips. Those at the Fermi level are averaged over about 0.1 eV, so beside a steep edge they take in its tail.", "The rest of the states lies in shells that aren't named, such as most elements' outer s, or in no orbital, as between the atoms. Most metals' empty p shells aren't projected on, so their neighbours' counts and shares take in part of that weight.", "The d shells of Y and Sc are wide enough to take in part of the neighbours' states, so their weight in the filled states and at the Fermi level can be too high."], "caution": "The crystal's structure or ground state is in some doubt; see the notes after the results.", "structure": {"cell": {"a": 3.466, "b": 12.042, "c": 16.801}, "sites": [["Y", "4c", 0, 0.1432, 0.25], ["Sc", "4c", 0, 0.8766, 0.25], ["Sc", "8f", 0, 0.1607, 0.0494], ["Sc", "8f", 0, 0.436, 0.097], ["Ni", "8f", 0, 0.2347, 0.6263]], "relaxed_in": "r²SCAN", "starting_structure": "a calculated one from the Alexandria database"}, "values": {"filled_shells": {"Y 4d": {"electrons_per_atom": 2.2, "centre_eV": -1.44, "lower_mark_eV": -3.1, "upper_mark_eV": -0.3}, "Sc 3d": {"electrons_per_atom": 1.9, "centre_eV": -1.32, "lower_mark_eV": -2.8, "upper_mark_eV": -0.2}, "Ni 3d": {"electrons_per_atom": 8.9, "centre_eV": -2.25, "lower_mark_eV": -2.7, "upper_mark_eV": -1.5}}, "states_at_the_fermi_level_per_eV_per_atom": 0.95, "mean_states_per_eV_per_atom_in_ranges_from_the_fermi_level": {"−1.5 to 0 eV": 0.88, "−0.3 to 0 eV": 0.8, "0 to 0.3 eV": 0.9, "0 to 1.5 eV": 1.31}, "shares_at_the_fermi_level_percent": {"Sc 3d": 62, "Y 4d": 11, "Ni 3d": 8, "the rest": 19}, "states_at_the_fermi_level_per_eV_per_atom_of_its_element": {"Y 4d": 0.87, "Sc 3d": 0.94, "Ni 3d": 0.3}}, "ground_state": {"method": "r²SCAN", "program": "our DFT code", "energy_above_hull_meV_per_atom": 93, "magnetic_order": "antiferromagnetic"}, "notes_on_the_results": {"notes": ["Within 1.5 eV of the Fermi level the density of states, per eV and atom and averaged over about 0.1 eV, is highest (1.96) at +1.35 eV. Within 1.5 eV of the Fermi level it is lowest (0.59) at −1.30 eV.", "The remaining notes are on the crystal's structure and ground state.", "Only some starts reach its moments, and DFT often gives such a metal moments that the real one lacks, so this one's may not be real."]}, "run_times": {"this_property": ["Our DFT code, r²SCAN single point with density of states (32 atoms, 90 k-points, 456-point k-mesh for the density of states, spin-polarised): 12 min on 16 vCPUs (Intel Xeon)."]}}